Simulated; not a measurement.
{"material": "amorphous Ge₃₀Sb₁₉Sn₁₂Te₃₉", "nominal_atomic_percent": {"Ge": 30.0, "Sb": 19.0, "Sn": 12.0, "Te": 39.0}, "how_its_cells_were_made": "A learned potential (a NEP) cooled 6 melts of about 100 atoms (starting temperature 1200 K) at 0.7 K/ps, under 0.3 GPa, and another, PET-MAD, annealed them. VASP, in r²SCAN+rVV10 without spin, then relaxed each glass's atoms and volume at 0 K. The melts were cooled under a load, which was chosen to bring six trial glasses near their measured densities. So fast a quench leaves more disorder than a real glass has, and the composition may really crystallise or unmix.", "cell": "Number 5 of 6. One cell's values scatter about the glass's.", "atoms_in_the_cell": {"Ge": 29, "Sb": 18, "Sn": 12, "Te": 38}, "structure": {"method": "A learned potential's quench, last relaxed in r²SCAN+rVV10 by our DFT code.", "cubic_cell_side_angstrom": 14.437, "positions_angstrom": {"Ge": [[0.09, 13.71, 8.62], [8.16, 5.39, 8.07], [10.85, 3.51, 5.15], [7.38, 0.68, 0.64], [2.66, 9.55, 11.78], [2.29, 12.14, 2.99], [3.93, 10.41, 3.78], [3.79, 13.03, 7.16], [7.32, 0.11, 8.63], [3.91, 12.74, 9.6], [1.45, 13.63, 6.57], [5.28, 2.87, 2.49], [6.05, 12.96, 0.58], [9.41, 10.13, 4.3], [5.49, 3.42, 7.62], [4.92, 5.12, 10.68], [6.7, 10.98, 6.36], [13.48, 10.95, 4.19], [10.06, 1.97, 3.24], [11.54, 3.17, 12.41], [1.63, 12.99, 10.39], [0.48, 12.88, 4.46], [0.69, 10.83, 10.99], [13.94, 0.73, 3.86], [6.07, 9.39, 13.55], [5.96, 11.32, 2.52], [3.31, 1.28, 1.17], [4.27, 10.81, 6.22], [9.61, 10.1, 10.91]], "Sb": [[12.11, 7.1, 4.96], [6.85, 7.08, 12.38], [11.74, 0.98, 10.57], [4.79, 10.27, 10.22], [10.8, 8.37, 2.69], [3.43, 9.01, 8.01], [7.72, 12.33, 4.28], [0.64, 9.73, 8.51], [14.37, 3.53, 6.94], [13.14, 14.33, 12.87], [12.03, 12.8, 9.11], [1.45, 12.27, 0.44], [12.67, 11.66, 11.71], [1.97, 5.61, 7.59], [1.3, 0.75, 11.84], [9.91, 14.39, 0.01], [0.29, 7.02, 9.52], [14.41, 1.78, 9.5]], "Sn": [[13.03, 6.79, 12.35], [9.23, 6.49, 14.11], [7.36, 3.08, 13.52], [4.33, 5.9, 14.3], [10.08, 13.69, 5.84], [0.45, 8.43, 1.53], [13.86, 3.7, 1.01], [10.48, 7.15, 7.65], [6.31, 6.22, 4.67], [2.12, 5.84, 4.11], [9.26, 11.05, 0.51], [10.02, 2.49, 8.43]], "Te": [[9.65, 5.97, 3.82], [10.41, 5.5, 11.61], [7.61, 11.83, 8.64], [8.01, 8.72, 6.04], [11.66, 9.21, 9.38], [13.59, 4.56, 4.23], [4.29, 3.93, 4.81], [7.89, 8.17, 10.06], [13.02, 10.83, 1.61], [2.19, 6.96, 11.69], [7.19, 11.72, 12.84], [3.82, 13.62, 13.77], [9.01, 0.2, 11.8], [4.08, 14.03, 3.23], [2.22, 4.63, 1.48], [4.46, 3.4, 12.78], [4.18, 7.89, 3.14], [10.51, 9.04, 13.31], [5.67, 6.29, 7.56], [7.22, 3.67, 9.96], [10.52, 2.78, 0.7], [5.69, 0.29, 6.5], [11.07, 13.96, 3.1], [11.42, 10.99, 5.9], [12.06, 4.79, 8.46], [3.08, 3.57, 9.18], [14.1, 4.0, 12.39], [1.77, 1.55, 5.48], [6.71, 4.88, 1.46], [0.54, 0.55, 1.23], [3.51, 9.66, 14.29], [0.42, 8.72, 4.55], [12.02, 1.28, 6.58], [8.18, 3.39, 6.12], [12.75, 6.45, 0.93], [5.34, 0.26, 10.5], [7.45, 1.27, 3.24], [7.22, 9.12, 1.53]]}}, "density": {"method": "The volume that VASP's r²SCAN+rVV10 gave after the learned potential's quench.", "known_error": "It was about 4% under the measured density in 32 chalcogenide glasses and films.", "g_per_cm3": 5.83}, "thermal_conductivity": {"method": "Calculated by the harmonic theory of Allen and Feldman, in r²SCAN+rVV10 without spin, by our plane-wave PAW DFT code. That relaxed the cell's atoms again at its volume, to 0.003 eV/Å, and found its force constants by perturbation theory, at 300 eV and Γ. They were interpolated to 4×4×4 wavevectors. The long-ranged forces of the Born charges are left out in this cell, where the filled and empty levels at that k-point, which may be a defect's, lie within 0.5 eV, and the levels there are smeared by 0.05 eV. A mode's diffusivity sums its couplings to the others by the heat flux, and we gave that sum's delta function a Gaussian's standard deviation of 0.33 meV, which is four spacings of the lower half of the modes. The modes have Bose–Einstein statistics, and the structure is frozen at every temperature. Anharmonicity, the long free paths of sound waves, any electrons' heat and a film's interfaces are left out.", "known_error": "It usually reads low, and it failed its check on changes. For about 35 chalcogenide glasses and films at room temperature, it gave a median of about 0.75 of the measured value, and 0.6 to 1.15 for eight in ten. Most bulk selenides read about 0.7, as did Ge₂Sb₂Te₅, the best-measured film, while one laboratory's films and two Te-rich glasses mostly read high. It followed the changes among bulk Ge–Ga–Se glasses, but among like tellurides it did worse than assuming none. Other temperatures are unchecked, and many such glasses soften or crystallise below 600 K.", "at_300_k_w_per_m_k": 0.172, "along_x_y_and_z_at_300_k_w_per_m_k": [0.186, 0.166, 0.163], "by_temperature_w_per_m_k": {"100 K": 0.161, "150 K": 0.167, "200 K": 0.17, "250 K": 0.171, "300 K": 0.172, "400 K": 0.173, "500 K": 0.173, "600 K": 0.173}}, "run_times": ["r²SCAN+rVV10 relaxation, perturbation theory and Allen–Feldman sums in our DFT code (97 atoms): 910 s on 16 vCPUs (AMD EPYC)."]}